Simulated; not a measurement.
{"formula": "KBeGaCl4", "space_group": "P2_1/m", "property": "electric field gradients and quadrupole couplings", "method": {"name": "r²SCAN+rVV10", "program": "dft", "known_error": "In our tests on 74 crystals, 83 quadrupole couplings of various elements lay typically 10% from the measured ones, and within 25% four times in five, though small ones can be far off."}, "notes": ["The gradients are for atoms at rest. Vzz is the tensor's principal value of largest size. A coupling is the size of eQVzz/h, for the isotope's tabulated quadrupole moment Q (Stone, IAEA, INDC(NDS)-0833, 2021). A site's number counts its element's sites in the structure's order.", "The remaining notes are on the crystal's structure and ground state.", "The gap of a halide in r²SCAN+rVV10 is typically 25 to 35% too narrow, by our tests."], "caution": "Some of these results are doubtful; see the notes after them.", "values": {"sites": {"K": {"Vzz_1e21_V_per_m2": -1.26, "asymmetry": 0.42, "isotope": "39K", "quadrupole_coupling_size_MHz": 1.84, "highest_NQR_line_MHz": 0.948}, "Be": {"Vzz_1e21_V_per_m2": 0.065, "asymmetry": 0.85, "isotope": "9Be", "quadrupole_coupling_size_MHz": 0.083, "highest_NQR_line_MHz": 0.046}, "Ga": {"Vzz_1e21_V_per_m2": -1.62, "asymmetry": 0.79, "isotope": "69Ga", "quadrupole_coupling_size_MHz": 6.7, "highest_NQR_line_MHz": 3.68}, "Cl1": {"Vzz_1e21_V_per_m2": 9.7, "asymmetry": 0.28, "Vzz_axis": "towards a neighbouring Be", "isotope": "35Cl", "quadrupole_coupling_size_MHz": 19.2, "highest_NQR_line_MHz": 9.7}, "Cl2": {"Vzz_1e21_V_per_m2": 7.83, "asymmetry": 0.01, "Vzz_axis": "towards a neighbouring Be", "isotope": "35Cl", "quadrupole_coupling_size_MHz": 15.5, "highest_NQR_line_MHz": 7.73}, "Cl3": {"Vzz_1e21_V_per_m2": 4.94, "asymmetry": 0.73, "Vzz_axis": "towards a neighbouring Be", "isotope": "35Cl", "quadrupole_coupling_size_MHz": 9.76, "highest_NQR_line_MHz": 5.3}}}, "structure": {"cell": {"a": 6.352, "b": 6.608, "c": 8.642, "beta": 108.43}, "sites": [["K", "2e", 0.2078, 0.25, 0.0259], ["Be", "2e", 0.8164, 0.25, 0.2281], ["Ga", "2e", 0.2858, 0.25, 0.5584], ["Cl", "2e", 0.5904, 0.25, 0.3463], ["Cl", "2e", 0.6783, 0.25, 0.982], ["Cl", "4f", -0.0227, 0.5074, 0.7055]], "relaxed_in": "r²SCAN+rVV10", "starting_structure": "a calculated one from the Alexandria database"}, "ground_state": {"method": "r²SCAN+rVV10", "program": "dft", "energy_above_hull_meV_per_atom": 65, "magnetic_order": "none"}, "notes_on_the_results": {"notes": ["By Löwdin's projections, Cl1's p orbital along the axis of Vzz holds 1.68 electrons, and the two across it 1.88 each on average; Cl2's p orbital along the axis of Vzz holds 1.71 electrons, and the two across it 1.91 each on average; Cl3's p orbital along the axis of Vzz holds 1.72 electrons, and the two across it 1.85 each on average. These counts move charge from anions to cations, so they compare only between sites with like neighbours, and to about 0.03 electron. In our tests such counts followed large changes of a gradient, but not always those of about 10%.", "Where the asymmetry is near 1, Vzz's sign and axis say little."]}, "run_times": {"this_property": ["r²SCAN+rVV10 single point with electric field gradients (14 atoms, 120 k-points): 14 s on 16 vCPUs (Intel Xeon).", "r²SCAN+rVV10 single point (14 atoms, 120 k-points): 15 s on 16 vCPUs (Intel Xeon).", "Together these used 7.7 vCPU-minutes."]}}